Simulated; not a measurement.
{"layers_of": "PF3", "formula": "PF3", "series": "Only the coverage changes.", "face": "β-Mo₂N(001)", "about": "Part of a network of reactions for the thermal atomic layer deposition of Mo2N on itself. The slab was cut from the crystal at rev-vdW-DF2's lattice (a = 4.244, c = 7.987 Å), and is 10.3 Å thick, with its lowest 67% of atoms held and Mo and N outermost. In rev-vdW-DF2 it had the lowest surface energy of 12 endings with the film's own formula, of 8 low-index faces that aren't polar, each in its smallest cell. In rev-vdW-DF2's tests of this slab with Cl, CO and an adatom, a finer k-mesh than the energies' moved an energy of adsorption by up to 0.03 eV (1.3%), a wider cell (where the site was the same) by 0.01 eV (0.4%), and more held layers by 0.01 eV (0.6%), where the percentages are of those energies' mean size. In rev-vdW-DF2 3.5% of the bulk crystal's phonon modes are imaginary, down to 125i cm⁻¹, so it may distort, though this slab didn't. By that functional's static energies this ending would take up more N wherever the film is stable, so a lone fragment here binds to a face that would probably be partly covered. Vibrations are taken on a rigid slab, so by the reduced mass the stretch of a bond to one of its N, other than H's, can be a quarter or more too low. The film is taken to be this form of the crystal, though it may grow in another, or be amorphous.", "method": "Plane-wave PAW DFT in our DFT code. rev-vdW-DF2 made the structures and vibrations, from starts that learned potentials proposed, and r²SCAN+rVV10, optB88-vdW and RPBE are single points on those structures. optB88-vdW is close kin to rev-vdW-DF2, so their agreement shows little. RPBE has no dispersion, so it binds large fragments too weakly, to the slab and to each other. A star marks what is adsorbed. Energies are electronic, with no zero-point energy unless they say so. PET-MAD ran with D3 dispersion. The slab is Mo72N36, with its lowest 72 atoms held, in a cell of 1.08 nm² by 27.5 Å, with a dipole correction. Its k-mesh is 2×2 shifted for structures and 3×3 shifted for energies, which are extrapolated from a Gaussian smearing of 0.2 eV. Each energy had a search for lower electronic states. rev-vdW-DF2's also tested for a magnet, and the other methods have spin only where it found one. Each layer is the lowest that was found with every copy whole and touching the slab, and with no atom of the slab over about 1.8 Å from its site. It has to repeat with the cell, so an order that doesn't fit is missed. Copies may not come within bonding distance, of about 1.25 single bonds, except by metal, Si or B atoms, or as bare P. Nothing here tests a layer against breaking up, or against a compound of the film.", "known_errors": ["Against 9 binding energies of H, O and small molecules on Ru, Rh and Ir, derived from measurements, the mean absolute error was 0.33 eV (29% of the mean size) in rev-vdW-DF2, 0.49 (43%) in r²SCAN+rVV10, 0.33 (29%) in optB88-vdW and 0.29 (25%) in RPBE. In rev-vdW-DF2, all of them were too strong. RPBE's error is mostly that of NH₃ and two alkanes, which it binds too weakly or not at all. In rev-vdW-DF2, 7 differences between them of over 0.2 eV (0.61 on average) were 25% off, and 100% had the right sign. So rev-vdW-DF2 missed our pass mark (0.2 eV and 25%, with differences under 50% off and 85% right in sign). Trends between faces are barely tested. No measured case had a halogen, a precursor or a large ligand, or was on Mo or a compound.", "Against the 7 densest layers seen in vacuum on Ru and Rh, the mean absolute error was 0.10 of a layer (17% of the mean size) in rev-vdW-DF2, 0.14 (23%) in r²SCAN+rVV10, 0.10 (17%) in optB88-vdW and 0.08 (14%) in RPBE. Ours end where one more molecule binds by under 30 kT, partly at assumed temperatures, and Cl's and Br's were 56% and 31% too dense in rev-vdW-DF2, though slow sticking may limit the measured ones. Against 2 measured falls of binding with coverage on Ru, the mean absolute error was 0.18 eV (41% of the mean size) in rev-vdW-DF2, 0.15 (34%) in r²SCAN+rVV10, 0.18 (40%) in optB88-vdW and 0.07 (16%) in RPBE. So rev-vdW-DF2 met our pass mark (20% in the layers, and 0.2 eV and 50% in the falls). No measured case was of a large ligand, or on Mo or a compound.", "For 42 random fragments and faces, a search twice as long from another seed differed by 0.010 eV a copy on average over 216 counts (4% of their mean change with coverage), and 0.24 at worst, where no atom of the slab had moved by over 0.8 Å. Where one had, it was 0.037 eV a copy on average over 69 counts (11% of their mean change with coverage), and 0.23 at worst.", "In 54 random cases with no spin in the narrower cells, VASP's r²SCAN+rVV10 gave the changes in a copy's mean energy with coverage within 0.011 eV of this program's on average (2.4% of their mean size), and 0.05 eV at worst."], "search": "At each count the learned potential PET-MAD began 80 to 96 relaxations, of ordered and random arrangements and of changes to the lowest. Another learned potential also ranked the lowest, with short anneals. DFT relaxed up to 4 of each count, and a lower one may exist.", "reaction": "PF3(g) → PF3*", "how_to_read": "A further copy's energy is the mean for those added since the row before. Structures have z from the clean slab's highest atom. Only the last listed copy vibrates, with everything else still, and it needn't be a typical one.", "clean_face_in_rev-vdW-DF2": {"sides_Å": [[12.0, 0.0], [-3.0, 9.0]], "repeats_of_its_smallest_cell": 6, "work_function_eV": 4.15, "highest_atoms_Å": "Mo 4.51 4.50 -2.17; Mo 7.51 1.50 -2.17; Mo -1.49 4.50 -2.17; Mo 1.51 1.50 -2.17; Mo 1.51 7.50 -2.16; Mo 7.51 7.50 -2.17; N 6.01 6.00 -2.27; N 9.01 3.00 -2.27; N 0.01 6.00 -2.27; N 3.01 3.00 -2.27; N 6.01 0.00 -2.26; N 0.01 0.00 -2.27; Mo 7.51 4.50 -2.06; Mo 10.51 1.50 -2.06; Mo 1.51 4.50 -2.06; Mo 4.51 1.50 -2.06; Mo 4.51 7.50 -2.06; Mo -1.49 7.50 -2.06; Mo 6.01 3.00 -0.35; Mo 9.01 0.00 -0.34; Mo 0.01 3.00 -0.35; Mo 3.01 0.00 -0.35; Mo 3.01 6.00 -0.34; Mo 9.01 6.00 -0.34; N 4.51 4.50 0.00; N 7.51 1.50 0.00; N -1.49 4.50 0.00; N 1.51 1.50 0.00; N 1.51 7.50 0.00; N 7.51 7.50 0.00; Mo 6.01 6.00 -0.27; Mo 9.01 3.00 -0.27; Mo 0.01 6.00 -0.27; Mo 3.01 3.00 -0.27; Mo 6.01 0.00 -0.27; Mo 0.01 0.00 -0.27"}, "layers": [{"copies": 1, "per_nm²": 0.9, "each_further_copy_eV": {"rev-vdW-DF2": -1.45, "r²SCAN+rVV10": -1.76, "optB88-vdW": -1.46, "RPBE": -0.86, "range": "0.90 eV, 65% of their mean size (0.31 eV without RPBE)", "signs": "agree"}, "in_rev-vdW-DF2": {"copies_by_their_bonds": {"P to 1 Mo": 1}, "bonds_to_the_slab_Å": {"P–Mo": "2.35"}, "mean_bader_charge_e": -0.24, "work_function_eV": 4.45, "largest_move_of_a_slab_atom_Å": 0.09, "the_last_copy's_wavenumbers_cm-1": "11 30 36 169 172 181 326 349 472 762 771 809", "structure_Å": "F 9.83 11.11 2.95; P 8.91 12.05 2.06; F 7.53 11.76 2.80; F 9.20 13.42 2.84"}}, {"copies": 4, "per_nm²": 3.7, "each_further_copy_eV": {"rev-vdW-DF2": -1.41, "r²SCAN+rVV10": -1.74, "optB88-vdW": -1.47, "RPBE": -0.66, "range": "1.08 eV, 82% of their mean size (0.33 eV without RPBE)", "signs": "agree"}, "mean_of_all_copies_eV": {"rev-vdW-DF2": -1.42, "r²SCAN+rVV10": -1.74, "optB88-vdW": -1.47, "RPBE": -0.71}, "in_rev-vdW-DF2": {"copies_by_their_bonds": {"P to 1 Mo": 3, "F to 1 Mo; P to 2 Mo": 1}, "bonds_to_the_slab_Å": {"F–Mo": "2.44", "P–Mo": "2.31 to 3.09"}, "to_the_nearest_other_copy_Å": "2.86 to 2.99", "mean_bader_charge_e": -0.24, "work_function_eV": 4.84, "largest_move_of_a_slab_atom_Å": 0.13, "the_last_copy_is_bonded": "P to 1 Mo", "the_last_copy's_wavenumbers_cm-1": "33 57 65 163 169 183 323 356 469 736 806 813", "structure_Å": "F -1.20 5.30 2.94; P -0.12 6.18 2.20; F -0.46 7.58 2.87; F 1.13 5.86 3.11; F 6.95 5.80 3.22; P 5.92 6.41 2.17; F 4.60 6.04 2.94; F 6.08 7.92 2.65; F -0.27 0.57 2.09; P -0.52 2.21 1.87; F -1.99 2.24 2.51; F 0.23 2.58 3.23; F 3.38 1.31 2.81; P 3.60 2.72 2.12; F 3.05 3.59 3.31; F 5.15 2.93 2.47"}}, {"copies": 5, "per_nm²": 4.6, "each_further_copy_eV": {"rev-vdW-DF2": -1.31, "r²SCAN+rVV10": -1.73, "optB88-vdW": -1.28, "RPBE": 0.08, "range": "1.81 eV, 165% of their mean size (0.45 eV without RPBE)", "signs": "differ, but only by RPBE's"}, "mean_of_all_copies_eV": {"rev-vdW-DF2": -1.4, "r²SCAN+rVV10": -1.74, "optB88-vdW": -1.43, "RPBE": -0.55}, "in_rev-vdW-DF2": {"copies_by_their_bonds": {"P to 1 Mo": 5}, "bonds_to_the_slab_Å": {"P–Mo": "2.35 to 2.39"}, "to_the_nearest_other_copy_Å": "2.67 to 2.85", "mean_bader_charge_e": -0.23, "work_function_eV": 4.91, "largest_move_of_a_slab_atom_Å": 0.12, "the_last_copy's_wavenumbers_cm-1": "63 68 99 163 169 179 339 350 470 776 797 823", "structure_Å": "F 6.24 5.29 2.20; P 6.51 3.70 1.92; F 8.01 3.61 2.47; F 5.84 3.23 3.27; F 3.29 4.81 2.94; P 2.98 6.13 2.11; F 1.63 6.54 2.82; F 3.92 7.08 2.96; F 3.27 2.24 2.22; P 3.50 0.66 1.93; F 4.99 0.51 2.49; F 2.79 0.19 3.26; F 10.97 6.48 2.50; P 9.49 6.68 1.93; F 8.76 6.25 3.26; F 9.32 8.28 2.20; F 7.16 10.36 2.76; P 6.17 9.32 2.09; F 6.57 8.08 3.00; F 4.87 9.79 2.87"}}, {"copies": 6, "per_nm²": 5.6, "each_further_copy_eV": {"rev-vdW-DF2": -1.03, "r²SCAN+rVV10": -1.46, "optB88-vdW": -1.12, "RPBE": 0.1, "range": "1.56 eV, 168% of their mean size (0.43 eV without RPBE)", "signs": "differ, but only by RPBE's"}, "mean_of_all_copies_eV": {"rev-vdW-DF2": -1.34, "r²SCAN+rVV10": -1.69, "optB88-vdW": -1.38, "RPBE": -0.44}, "in_rev-vdW-DF2": {"copies_by_their_bonds": {"P to 1 Mo": 6}, "bonds_to_the_slab_Å": {"P–Mo": "2.36 to 2.40"}, "to_the_nearest_other_copy_Å": "2.57 to 2.73", "mean_bader_charge_e": -0.19, "work_function_eV": 4.95, "largest_move_of_a_slab_atom_Å": 0.1, "the_last_copy's_wavenumbers_cm-1": "80 122 125 156 160 176 337 375 482 795 819 831", "structure_Å": "F 6.34 5.08 2.38; P 6.54 3.55 1.96; F 8.07 3.35 2.40; F 5.92 2.95 3.29; F 3.48 4.76 2.88; P 3.08 6.08 2.12; F 1.75 6.49 2.87; F 4.02 7.02 2.97; F 0.48 1.76 2.88; P 0.08 3.08 2.12; F -1.25 3.49 2.87; F 1.02 4.02 2.97; F 3.34 2.08 2.39; P 3.54 0.55 1.96; F 5.07 0.35 2.40; F 2.93 -0.06 3.29; F 11.07 6.35 2.40; P 9.54 6.55 1.96; F 8.93 5.94 3.29; F 9.34 8.08 2.39; F 7.01 10.03 2.97; P 6.08 9.08 2.12; F 6.48 7.76 2.88; F 4.75 9.49 2.87"}}, {"copies": 7, "per_nm²": 6.5, "each_further_copy_eV": {"rev-vdW-DF2": 1.56, "r²SCAN+rVV10": 0.92, "optB88-vdW": 1.46, "RPBE": 3.73, "range": "2.81 eV, 147% of their mean size (0.64 eV without RPBE)", "signs": "agree"}, "mean_of_all_copies_eV": {"rev-vdW-DF2": -0.92, "r²SCAN+rVV10": -1.32, "optB88-vdW": -0.97, "RPBE": 0.15}, "in_rev-vdW-DF2": {"copies_by_their_bonds": {"F to 1 Mo; P to 1 Mo": 4, "P to 1 Mo": 3}, "bonds_to_the_slab_Å": {"F–Mo": "2.26 to 2.55", "P–Mo": "2.35 to 2.60"}, "to_the_nearest_other_copy_Å": "2.35 to 2.41", "mean_bader_charge_e": -0.19, "work_function_eV": 4.91, "largest_move_of_a_slab_atom_Å": 0.18, "the_last_copy_is_bonded": "P to 1 Mo", "the_last_copy's_wavenumbers_cm-1": "107 134 142 163 185 199 364 389 485 812 824 845", "structure_Å": "F 8.46 2.09 3.16; P 9.52 2.67 2.14; F 9.89 3.99 2.94; F 10.68 1.79 2.80; F 3.70 1.59 2.93; P 3.70 0.36 1.95; F 5.34 0.20 1.97; F 3.39 -0.66 3.13; F 2.72 4.98 3.48; P 2.54 6.01 2.30; F 0.94 5.99 2.27; F 2.71 7.22 3.27; F 8.39 6.43 3.22; P 9.33 6.67 1.98; F 9.23 8.30 2.06; F 10.66 6.50 2.79; F 0.49 3.67 3.22; P 0.81 2.86 1.91; F 2.43 3.26 1.86; F 1.13 1.50 2.65; F 5.67 6.67 2.16; P 5.76 8.31 2.00; F 4.57 8.70 2.93; F 6.85 8.43 3.13; F 7.15 4.33 2.79; P 6.05 3.42 2.13; F 6.06 2.31 3.24; F 4.82 4.22 2.69"}}], "denser_layers": "With 8 copies DFT's relaxations left no such layer: a copy broke up (1 start). Beyond 6 in the cell further copies are unbound against PF3(g) in every method, so those rows are forced packings. A real layer may saturate well before that.", "lower_structures": ["In rev-vdW-DF2, with 1 in the cell, a start in which a copy broke up ended 1.81 eV a cell lower, so that layer is at best metastable.", "In rev-vdW-DF2, with 4 in the cell, a start in which a copy broke up ended 2.80 eV a cell lower, so that layer is at best metastable.", "In rev-vdW-DF2, with 5 in the cell, a start in which a copy broke up ended 2.90 eV a cell lower, so that layer is at best metastable."], "whether_the_methods_agree_on_further_copies": {"margin_eV": 0.05, "on_each_member's_sign": {"agree": 3, "disagree": 2}, "on_each_pair's_order": {"agree": 6, "disagree": 0, "too_close_to_tell": 4}}, "notes_on_the_results": {"doubts": ["The layer of 2 has no energy. In DFT a copy broke up.", "The layer of 3 has no energy. In DFT a copy broke up."]}, "run_times": ["a search for a fragment's layers with the learned potential PET-MAD (156 atoms): 5,347 s on 16 vCPUs (AMD EPYC).", "anneals by molecular dynamics, and relaxations with a learned potential, and not DFT, 8 runs (112 to 140 atoms): 73 to 148 s each on one shared H100.", "relaxations with a learned potential, and not DFT, 8 runs (112 to 140 atoms): 2 to 5 s each on one shared H100.", "rev-vdW-DF2 relaxation of a slab in our DFT code, 35 runs (108 to 140 atoms): 56 to 1,624 s each on 16 vCPUs (AMD EPYC, Intel Xeon).", "rev-vdW-DF2 single point on a slab in our DFT code, with a search for lower electronic states, 7 runs (108 to 136 atoms): 31 to 1,487 s each on 16 vCPUs (AMD EPYC, Intel Xeon).", "r²SCAN+rVV10 single point on a slab in our DFT code, with a search for lower electronic states, 6 runs (108 to 136 atoms): 227 to 1,014 s each on 16 vCPUs (AMD EPYC, Intel Xeon).", "optB88-vdW single point on a slab in our DFT code, with a search for lower electronic states, 6 runs (108 to 136 atoms): 64 to 232 s each on 16 vCPUs (AMD EPYC, Intel Xeon).", "RPBE single point on a slab in our DFT code, with a search for lower electronic states, 6 runs (108 to 136 atoms): 61 to 201 s each on 16 vCPUs (AMD EPYC, Intel Xeon).", "rev-vdW-DF2 force constants of an adsorbate by finite differences in our DFT code, 5 runs (112 to 136 atoms): 557 to 1,454 s each on 16 vCPUs (AMD EPYC, Intel Xeon)."]}